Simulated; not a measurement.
{"formula": "CsAuCl3", "space_group": "I4/mmm", "property": "quasiparticle band gap", "method": {"name": "G₀W₀ from r²SCAN, without phonons or spin–orbit coupling, but for the values that name the coupling", "program": "dft", "known_error": "In our tests on 16 semiconductors with heavy atoms, none an oxide, G₀W₀ from r²SCAN missed the measured band gap by 0.2 eV on average without spin–orbit coupling, and by 0.13 with it."}, "notes": ["For the gap with spin–orbit coupling, each band edge is moved as the coupling moves it in r²SCAN.", "Excitons absorb light below this gap: in our calculations on halides by 0.1 eV in a network with a narrow gap, as in PbI₂, and by 0.5 to 2.3 eV where the gap is wide or the complexes are separate, as in NaCl, LiF and Cs₂TiBr₆.", "The DFT code gives the quasiparticle levels, and our own scripts extrapolate them in plane waves and k-points and interpolate them onto a denser mesh of k-points.", "Coordinates of k are in the reciprocal axes of the conventional cell."], "structure": {"cell": {"a": 7.342, "c": 10.799}, "sites": [["Cs", "4d", 0, 0.5, 0.25], ["Au", "2a", 0, 0, 0], ["Au", "2b", 0, 0, 0.5], ["Cl", "4e", 0, 0, 0.2143], ["Cl", "8h", 0.2744, 0.2744, 0]], "relaxed_in": "r²SCAN+rVV10", "starting_structure": "a measured one from the Crystallography Open Database"}, "values": {"band_gap_eV": 1.14, "gap_type": "indirect, but nearly direct", "valence_top_at": "near k = (0.4, 0, 0)", "conduction_bottom_at": "near k = (0.5, 0, 0.17)", "least_direct_gap_eV": 1.18, "least_direct_gap_at": "near k = (0.46, 0, 0)", "numerical_error_eV": 0.14, "quasiparticle_weight_at_valence_top": 0.69, "quasiparticle_weight_at_conduction_bottom": 0.69, "gap_between_the_same_states_in_r²SCAN_eV": 0.56, "gap_between_the_same_states_with_bare_exchange_eV": 4.9, "band_gap_with_spin_orbit_eV": 1.11, "least_direct_gap_with_spin_orbit_eV": 1.15}, "ground_state": {"method": "r²SCAN+rVV10", "program": "dft", "energy_above_hull_meV_per_atom": 0, "band_gap_eV": 0.55, "band_gap_with_spin_orbit_eV": 0.53, "magnetic_order": "none"}, "notes_on_the_results": {"notes": ["G₀W₀ starts from r²SCAN without rVV10, whose gap on this structure is 0.56 eV.", "At their nearest, the two edges' k-points lie 0.13 Å⁻¹ apart.", "On 128 k-points, with the screening and the empty bands cut off at 100 eV, G₀W₀'s gap is an unconverged 1.15 eV. Extrapolating the mesh, from 64 and 128 points, changes that by +0.06 eV. Extrapolating the basis, by runs with harder PAW files and cutoffs of up to 260 eV on a coarser mesh, and by a remainder that is fitted to higher cutoffs in small cells, changes it by −0.07 eV. An edge lies between the mesh's points, where the correction is interpolated. The numerical error is about ±0.14 eV, mostly from carrying the basis's effect from the coarser mesh to the edge states."]}, "run_times": {"this_property": ["G₀W₀@r²SCAN quasiparticle energies with their ground state, 4 runs (10 atoms): from 14 s (4 k-points, 710 bands, 100 eV screening cutoff) to 2.0 min (4 k-points, 1,450 bands, 165 eV screening cutoff) on 4 vCPUs (Intel Xeon), summing to 3.7 min.", "G₀W₀@r²SCAN quasiparticle energies with their ground state, 2 runs (10 atoms): 32 s (4×4×4 k-mesh, 710 bands, 100 eV screening cutoff) and 46 s (4 k-points, 2,820 bands, 260 eV screening cutoff) on 16 vCPUs.", "G₀W₀@r²SCAN quasiparticle energies with their ground state (10 atoms, 128 k-points, 710 bands, 100 eV screening cutoff): 31 s on 60 vCPUs (AMD EPYC).", "r²SCAN+rVV10 single point with band energies, 3 runs (10 atoms, 75 k-points): from 8 s (bands at 6 k-points) to 8 s (bands at 2 k-points) on 4 vCPUs (Intel Xeon), summing to 24 s.", "r²SCAN single point, 2 runs (10 atoms): 6 s (3×3×3 k-mesh) and 9 s (5×5×5 k-mesh) on 4 vCPUs.", "r²SCAN single point with band energies, 3 runs (10 atoms, 75 k-points): from 8 s (bands at 24 k-points) to 17 s (bands at 62 k-points) on 4 vCPUs, summing to 33 s.", "r²SCAN+SOC single point with band energies (10 atoms, 75 k-points, with a search for the band edges over many further k-points): 11 s on 16 vCPUs (AMD EPYC).", "Together these used 74 vCPU-minutes."]}}